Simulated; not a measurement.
{"formula": "Cs2ZnZr2F12·6H2O", "space_group": "P2_1/c", "property": "refractive index and optical absorption", "method": {"name": "r²SCAN by independent particles, moved to HSE06's gap, without excitons, local fields, phonons or spin–orbit coupling", "program": "dft", "known_error": "In our tests on 54 crystals with direct gaps over 1.2 eV, it missed the refractive index measured below the gap by 3% on average, while Abbe numbers were about a quarter too high, and absorption near the edge was often only half the measured."}, "notes": ["The onsets share the error of HSE06's gap. In our tests on 19 crystals other than halides to which it gave over 6 eV, HSE06 missed the measured gap, mostly an edge of absorption, by 0.65 eV on average, and was usually too narrow.", "The remaining notes are on the crystal's structure and ground state.", "The gap in r²SCAN is typically 20 to 30% too narrow, by our tests."], "caution": "Some of these results are doubtful; see the notes after them.", "structure": {"cell": {"a": 6.927, "b": 10.362, "c": 13.235, "beta": 115.96}, "sites": [["Cs", "4e", 0.4186, 0.2109, 0.4295], ["Zn", "2a", 0, 0, 0], ["Zr", "4e", 0.1734, 0.0157, 0.6501], ["O", "4e", 0.0753, 0.6211, 0.6389], ["O", "4e", 0.1538, 0.6212, 0.4299], ["O", "4e", 0.2872, 0.1047, 0.083], ["H", "4e", 0.0533, 0.6857, 0.3808], ["H", "4e", 0.1071, 0.5787, 0.7102], ["H", "4e", 0.1651, 0.6987, 0.6562], ["H", "4e", 0.2093, 0.5719, 0.3852], ["H", "4e", 0.2783, 0.1733, 0.1314], ["H", "4e", 0.4212, 0.0578, 0.1256], ["F", "4e", 0.0164, 0.6126, 0.0085], ["F", "4e", 0.0898, 0.007, 0.3232], ["F", "4e", 0.1664, 0.211, 0.686], ["F", "4e", 0.3028, 0.6636, 0.1997], ["F", "4e", 0.3396, 0.0242, 0.8243], ["F", "4e", 0.4228, 0.0525, 0.6188]], "relaxed_in": "r²SCAN", "starting_structure": "a measured one from the Crystallography Open Database"}, "values": {"refractive_index_at_long_wavelengths": 1.47, "electronic_permittivity": 2.16, "refractive_index_at_589_nm": 1.48, "refractive_index_at_589_nm_by_polarisation": {"at 44° from c": 1.47, "along b": 1.48, "at 18° from a": 1.49}, "birefringence_at_long_wavelengths": 0.017, "birefringence_at_589_nm": 0.018, "abbe_number": 86, "onset_of_direct_absorption_at_1_per_μm_eV": 8.15, "onset_above_band_gap_eV": 0.47, "onset_of_direct_absorption_at_10_per_μm_eV": 9.28, "direct_absorption_at_589_nm_per_μm": 0, "efficiency_of_an_ideal_solar_cell_0.5_μm_thick_by_direct_absorption_percent": 0.0}, "ground_state": {"method": "r²SCAN", "program": "dft", "energy_above_hull_meV_per_atom": 0, "magnetic_order": "none"}, "notes_on_the_results": {"notes": ["Every transition is moved up by 1.54 eV, which makes the least direct gap 7.68 eV, as in HSE06. That is also its band gap.", "The transition across r²SCAN's least direct gap, at Γ, is forbidden or nearly so: its Kane energy 2|p|²/m is under 0.01 eV. The first transition at that point whose mean Kane energy is 1 eV or more lies 1.48 eV higher.", "Direct absorption that is under 1 per μm, but can still matter in a thick piece, begins at the least direct gap of 7.68 eV.", "Some polarisation reaches 1 per μm at 7.83 eV, but from 7.85 to 8.12 eV none does, and only at 8.62 eV do they all. The first polarisation lies along b and the last nearly perpendicular to the ab plane, 90° apart. In between, the strongest absorption falls back to 0.08 per μm, at 8.09 eV.", "Up to 15 eV, the mean ε₂, smoothed by 0.1 eV, has peaks of 2.1 at 9.9 eV, 2.6 at 12.2 eV and 2.2 at 12.8 eV.", "A weaker band lies below the main absorption, and the onset at 1 per μm may be either's."]}, "run_times": {"this_property": ["HSE06 single point with band energies (70 atoms, 12 k-points, bands at 6 k-points): 55 s on 32 vCPUs (AMD EPYC).", "r²SCAN single point with independent-particle optics (70 atoms, 24 k-points, 409 bands, k·p interpolation between the k-points): 1.7 min on 16 vCPUs (AMD EPYC).", "r²SCAN single point with independent-particle optics (70 atoms, 24 k-points, 1 k-point for the optics, 154 empty bands): 41 s on 16 vCPUs (AMD EPYC).", "Together these used 67 vCPU-minutes."]}}